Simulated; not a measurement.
{"series": "Sn adatoms at steps of Ru", "what_changes": "the step", "about": "These values are gathered from the members' own records, and the series may have further members that aren't given here. A pair of members is compared in the methods that have both. The methods disagree on it if two put it in opposite orders, each by more than any stated margin, and it's otherwise too close to tell if one is within that margin. Signs are counted likewise. A percentage is null where the mean size is within the margin. Agreement between methods doesn't show that they're right.", "quantities": [{"quantity": "barrier for hopping along the step's foot, in eV", "methods_and_checks": ["Plane-wave PAW in the DFT code. Sites and paths were searched on a learned potential that was corrected to each member's first method, and were converged in every semilocal one, while any hybrid's values are single points. The steps lie only four to six rows apart, and wider terraces weren't tried. That, the slab's thinness and its k-mesh can each move a small value by a large part of itself. A barrier for hopping is the highest saddle on the lowest route that was found from the adatom's lowest site to a copy of it, less that site's energy. Against 5 measured barriers along steps, r²SCAN+rVV10's median error is 35% (0.27 eV), and against 10 measured Ehrlich–Schwoebel barriers it is 0.15 eV (120% of their mean size), with 0.68 eV the worst. PBEsol's are 39% and 136%, and RPBE's 30% and 98%. Always guessing the median measured value would err by 18% and 0.05 eV (44%), so both miss our marks. It was noticed afterwards that one measured descent probably counts from a trap at the step's brink. Counted so, r²SCAN+rVV10's median error falls to 0.10 eV (85%), which still misses. Real steps have kinks, at which descent can be easier."], "members": [{"member": "a B step (with a triangular microfacet) of Ru(0001)", "note": "Its own record lists a doubt.", "PBEsol": 0.391, "r²SCAN+rVV10": 0.375, "RPBE": 0.314}, {"member": "an A step (with a square microfacet) of Ru(0001)", "note": "Its own record lists a doubt.", "PBEsol": 0.512, "r²SCAN+rVV10": 0.526, "RPBE": 0.443}], "agreement": {"margin": 0.02, "all methods": {"on_each_member's_sign": {"agree": 2, "disagree": 0}, "on_each_pair's_order": {"agree": 1, "disagree": 0}}, "r²SCAN+rVV10 against PBEsol": {"on_each_member's_sign": {"agree": 2, "disagree": 0}, "on_each_pair's_order": {"agree": 1, "disagree": 0}, "mean_difference": -0.001, "mean_absolute_difference_as_percent_of_the_mean_size": 3.3, "mean_absolute_difference_in_changes_between_members_as_percent_of_their_mean_size": 24.8}, "RPBE against PBEsol": {"on_each_member's_sign": {"agree": 2, "disagree": 0}, "on_each_pair's_order": {"agree": 1, "disagree": 0}, "mean_difference": -0.073, "mean_absolute_difference_as_percent_of_the_mean_size": 16.2, "mean_absolute_difference_in_changes_between_members_as_percent_of_their_mean_size": 6.6}}}, {"quantity": "Ehrlich–Schwoebel barrier, by a hop, in eV", "methods_and_checks": ["Plane-wave PAW in the DFT code. Sites and paths were searched on a learned potential that was corrected to each member's first method, and were converged in every semilocal one, while any hybrid's values are single points. The steps lie only four to six rows apart, and wider terraces weren't tried. That, the slab's thinness and its k-mesh can each move a small value by a large part of itself. An Ehrlich–Schwoebel barrier is the descent's saddle less that of the terrace's hop. Against 5 measured barriers along steps, r²SCAN+rVV10's median error is 35% (0.27 eV), and against 10 measured Ehrlich–Schwoebel barriers it is 0.15 eV (120% of their mean size), with 0.68 eV the worst. PBEsol's are 39% and 136%, and RPBE's 30% and 98%. Always guessing the median measured value would err by 18% and 0.05 eV (44%), so both miss our marks. It was noticed afterwards that one measured descent probably counts from a trap at the step's brink. Counted so, r²SCAN+rVV10's median error falls to 0.10 eV (85%), which still misses. Real steps have kinks, at which descent can be easier."], "members": [{"member": "a B step (with a triangular microfacet) of Ru(0001)", "note": "Its own record lists a doubt.", "PBEsol": 0.556, "r²SCAN+rVV10": 0.553, "RPBE": 0.479}, {"member": "an A step (with a square microfacet) of Ru(0001)", "note": "Its own record lists a doubt.", "PBEsol": 0.419, "r²SCAN+rVV10": 0.435, "RPBE": 0.332}], "agreement": {"margin": 0.02, "all methods": {"on_each_member's_sign": {"agree": 2, "disagree": 0}, "on_each_pair's_order": {"agree": 1, "disagree": 0}}, "r²SCAN+rVV10 against PBEsol": {"on_each_member's_sign": {"agree": 2, "disagree": 0}, "on_each_pair's_order": {"agree": 1, "disagree": 0}, "mean_difference": 0.0065, "mean_absolute_difference_as_percent_of_the_mean_size": 1.9, "mean_absolute_difference_in_changes_between_members_as_percent_of_their_mean_size": 13.9}, "RPBE against PBEsol": {"on_each_member's_sign": {"agree": 2, "disagree": 0}, "on_each_pair's_order": {"agree": 1, "disagree": 0}, "mean_difference": -0.082, "mean_absolute_difference_as_percent_of_the_mean_size": 16.8, "mean_absolute_difference_in_changes_between_members_as_percent_of_their_mean_size": 7.3}}}, {"quantity": "Ehrlich–Schwoebel barrier, by exchange, in eV", "methods_and_checks": ["Plane-wave PAW in the DFT code. Sites and paths were searched on a learned potential that was corrected to each member's first method, and were converged in every semilocal one, while any hybrid's values are single points. The steps lie only four to six rows apart, and wider terraces weren't tried. That, the slab's thinness and its k-mesh can each move a small value by a large part of itself. An Ehrlich–Schwoebel barrier is the descent's saddle less that of the terrace's hop. Against 5 measured barriers along steps, r²SCAN+rVV10's median error is 35% (0.27 eV), and against 10 measured Ehrlich–Schwoebel barriers it is 0.15 eV (120% of their mean size), with 0.68 eV the worst. PBEsol's are 39% and 136%, and RPBE's 30% and 98%. Always guessing the median measured value would err by 18% and 0.05 eV (44%), so both miss our marks. It was noticed afterwards that one measured descent probably counts from a trap at the step's brink. Counted so, r²SCAN+rVV10's median error falls to 0.10 eV (85%), which still misses. Real steps have kinks, at which descent can be easier."], "members": [{"member": "a B step (with a triangular microfacet) of Ru(0001)", "note": "Its own record lists a doubt.", "PBEsol": 0.855, "r²SCAN+rVV10": 0.705, "RPBE": 0.819}, {"member": "an A step (with a square microfacet) of Ru(0001)", "note": "Its own record lists a doubt.", "PBEsol": 0.916, "r²SCAN+rVV10": 0.85, "RPBE": 0.838}], "agreement": {"margin": 0.02, "all methods": {"on_each_member's_sign": {"agree": 2, "disagree": 0}, "on_each_pair's_order": {"agree": 0, "disagree": 0, "too_close_to_tell": 1}}, "r²SCAN+rVV10 against PBEsol": {"on_each_member's_sign": {"agree": 2, "disagree": 0}, "on_each_pair's_order": {"agree": 1, "disagree": 0}, "mean_difference": -0.108, "mean_absolute_difference_as_percent_of_the_mean_size": 12.2, "mean_absolute_difference_in_changes_between_members_as_percent_of_their_mean_size": 137.7}, "RPBE against PBEsol": {"on_each_member's_sign": {"agree": 2, "disagree": 0}, "on_each_pair's_order": {"agree": 0, "disagree": 0, "too_close_to_tell": 1}, "mean_difference": -0.057, "mean_absolute_difference_as_percent_of_the_mean_size": 6.4, "mean_absolute_difference_in_changes_between_members_as_percent_of_their_mean_size": 68.9}}}, {"quantity": "energy at the step's foot, from the terrace, in eV", "methods_and_checks": ["Plane-wave PAW in the DFT code. Sites and paths were searched on a learned potential that was corrected to each member's first method, and were converged in every semilocal one, while any hybrid's values are single points. The steps lie only four to six rows apart, and wider terraces weren't tried. That, the slab's thinness and its k-mesh can each move a small value by a large part of itself. It is negative where the step's foot binds the adatom more strongly than the terrace does. It wasn't checked against measurements."], "members": [{"member": "a B step (with a triangular microfacet) of Ru(0001)", "note": "Its own record lists a doubt.", "PBEsol": -0.755, "r²SCAN+rVV10": -0.716, "RPBE": -0.562}, {"member": "an A step (with a square microfacet) of Ru(0001)", "note": "Its own record lists a doubt.", "PBEsol": -1.091, "r²SCAN+rVV10": -1.089, "RPBE": -0.893}], "agreement": {"margin": 0.02, "all methods": {"on_each_member's_sign": {"agree": 2, "disagree": 0}, "on_each_pair's_order": {"agree": 1, "disagree": 0}}, "r²SCAN+rVV10 against PBEsol": {"on_each_member's_sign": {"agree": 2, "disagree": 0}, "on_each_pair's_order": {"agree": 1, "disagree": 0}, "mean_difference": 0.0205, "mean_absolute_difference_as_percent_of_the_mean_size": 2.2, "mean_absolute_difference_in_changes_between_members_as_percent_of_their_mean_size": 11.0}, "RPBE against PBEsol": {"on_each_member's_sign": {"agree": 2, "disagree": 0}, "on_each_pair's_order": {"agree": 1, "disagree": 0}, "mean_difference": 0.195, "mean_absolute_difference_as_percent_of_the_mean_size": 21.2, "mean_absolute_difference_in_changes_between_members_as_percent_of_their_mean_size": 1.5}}}, {"quantity": "adsorption energy at the step's foot, in eV", "methods_and_checks": ["Plane-wave PAW in the DFT code. Sites and paths were searched on a learned potential that was corrected to each member's first method, and were converged in every semilocal one, while any hybrid's values are single points. The steps lie only four to six rows apart, and wider terraces weren't tried. That, the slab's thinness and its k-mesh can each move a small value by a large part of itself. An adsorption energy is from the clean slab and the free atom, and is negative where the atom binds. Against 26 measured adsorption energies of metal atoms, nearly all on metals, r²SCAN+rVV10's median error is 26% (0.53 eV; always guessing the measured median gives 15%), and it binds too strongly in 21. That misses our mark of 10%."], "members": [{"member": "a B step (with a triangular microfacet) of Ru(0001)", "note": "Its own record lists a doubt.", "PBEsol": -5.555, "r²SCAN+rVV10": -5.443, "RPBE": -4.449}, {"member": "an A step (with a square microfacet) of Ru(0001)", "note": "Its own record lists a doubt.", "PBEsol": -5.875, "r²SCAN+rVV10": -5.795, "RPBE": -4.766}], "agreement": {"margin": 0.02, "all methods": {"on_each_member's_sign": {"agree": 2, "disagree": 0}, "on_each_pair's_order": {"agree": 1, "disagree": 0}}, "r²SCAN+rVV10 against PBEsol": {"on_each_member's_sign": {"agree": 2, "disagree": 0}, "on_each_pair's_order": {"agree": 1, "disagree": 0}, "mean_difference": 0.096, "mean_absolute_difference_as_percent_of_the_mean_size": 1.7, "mean_absolute_difference_in_changes_between_members_as_percent_of_their_mean_size": 10.0}, "RPBE against PBEsol": {"on_each_member's_sign": {"agree": 2, "disagree": 0}, "on_each_pair's_order": {"agree": 1, "disagree": 0}, "mean_difference": 1.11, "mean_absolute_difference_as_percent_of_the_mean_size": 19.4, "mean_absolute_difference_in_changes_between_members_as_percent_of_their_mean_size": 0.9}}}]}